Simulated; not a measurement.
{"formula": "FeIr3Zn2", "space_group": "Cmmm", "property": "relaxed structure and formation energy", "method": {"name": "r²SCAN", "program": "our DFT code", "known_error": "On magnetic metals in our tests, it missed measured formation enthalpies by 0.08 eV per atom and volumes by 2% on average. Its competing phases and elements may have used any of our builds. Put on one zero, their energies agreed within 0.13 meV per atom in nine of ten, but about one magnetic run in fifty ended in another state."}, "notes": ["A learned potential took the relaxation's first steps, and DFT finished it. No distortion of lower symmetry was looked for, except any that an order of spins or orbitals brings, so the crystal may be unstable against one.", "The values with spin–orbit coupling rest on a further run, with no atom moved and the spins started along c. All the others leave it out. In our tests on six compounds, our DFT code and VASP differed by 0.01 eV per atom on average in the coupling's effect on the formation energy.", "The hull is built from a list of measured and predicted phases of these elements, in the same method. Most of those were relaxed by a learned potential and then loosely by DFT, which in a few left the potential's cell as it was.", "In our tests the cohesive energies of 22 transition metals missed by 0.4 eV per atom on average, and a compound carries its elements' errors in proportion.", "The states at the Fermi level are averaged over about 0.1 eV.", "A label such as Ir1 counts that element's sites, in the structure's order.", "The formation energy is relative to ferromagnetic bcc Fe, fcc Ir and hcp Zn.", "Our list of phases has no other structure of this formula, so none was compared.", "r²SCAN puts the magnetic metals Cr, Fe and Co too low in energy beside many of their compounds, so one that has been made can seem unstable, most of all where that element is among its competing phases. In our tests, the formation energies of CoSb, Co₂P, Zr₂Co, HfCo₂, FeGe, FeSi and Cr₃Si lay about 0.1 to 0.2 eV per atom above measured ones, but those of Pt's alloys with Cr or Fe (CrPt₃, FePt, FePt₃ and Fe₃Pt) lay about as far below.", "r²SCAN can give a metal moments that are too large, or that the real one lacks, and can choose the wrong order."], "caution": "Some of these results are doubtful; see the notes after them.", "values": {"formation_energy_eV_per_atom": -0.22, "energy_above_hull_meV_per_atom": 22, "cohesive_energy_eV_per_atom": 5.05, "band_gap_eV": 0.0, "states_at_fermi_level_per_eV_per_atom": 0.3, "unenhanced_sommerfeld_coefficient_mJ_per_K2_per_mol_of_atoms": 0.72, "density_g_per_cm3": 15.67, "volume_Å3_per_atom": 13.48, "magnetic_order": "antiferromagnetic", "kind_of_order_is_decided_in_this_method": false, "net_moment_μB_per_formula_unit": 0.0, "formation_energy_with_spin_orbit_eV_per_atom": -0.2, "band_gap_with_spin_orbit_eV": 0.0, "states_at_fermi_level_with_spin_orbit_per_eV_per_atom": 0.36, "dimensions_of_bonding": 3, "is_polar": false, "nearest_neighbours_Å": {"Fe–Ir": 2.58, "Ir–Zn": 2.59}, "neighbours": {"Fe": "8 Ir (6 at 2.58 and 2 at 2.59 Å), 4 Zn (2 at 2.98 and 2 at 3.00 Å) and 2 Fe at 3.03 Å", "Ir1": "2 Fe at 2.58 Å, 6 Zn (2 at 2.59 and 4 at 2.60 Å) and 6 Ir (1 at 2.99, 1 at 3.00 and 4 at 3.01 Å)", "Ir2": "3 Fe (2 at 2.58 and 1 at 2.59 Å), 5 Zn at 2.59 to 2.62 Å and 6 Ir at 2.95 to 3.05 Å", "Zn1": "8 Ir at 2.59 Å, 4 Fe at 2.98 Å and 2 Zn at 3.00 Å", "Zn2": "8 Ir (4 at 2.60 and 4 at 2.62 Å) and 6 Zn at 3.00 Å", "Zn3": "8 Ir (4 at 2.60 and 4 at 2.61 Å), 4 Zn (2 at 2.99 and 2 at 3.00 Å) and 2 Fe at 3.00 Å"}, "lowest_mixture_of_other_formulas": [{"formula": "FeIr2Zn", "space_group": "Fm-3m", "share_of_atoms": 0.667, "formation_energy_eV_per_atom": -0.242, "structure_is_by_analogy": true}, {"formula": "IrZn", "space_group": "C2/m", "share_of_atoms": 0.333, "formation_energy_eV_per_atom": -0.24, "structure_is_from": "OQMD"}], "energy_above_that_mixture_meV_per_atom": 22}, "structure": {"cell": {"a": 4.238, "b": 12.738, "c": 5.994}, "sites": [["Fe", "4i", 0, 0.165, 0], ["Ir", "4k", 0, 0, 0.2494], ["Ir", "8n", 0, 0.3324, 0.2459], ["Zn", "2b", 0.5, 0, 0], ["Zn", "2c", 0.5, 0, 0.5], ["Zn", "4j", 0, 0.1671, 0.5]], "relaxed_in": "r²SCAN", "before_relaxation": {"source": "a calculated one from the Alexandria database", "space_group": "Cmmm", "cell": {"a": 4.272, "b": 12.819, "c": 6.074}, "sites": [["Fe", "4i", 0, 0.1643, 0], ["Ir", "4k", 0, 0, 0.248], ["Ir", "8n", 0, 0.3311, 0.2439], ["Zn", "2b", 0.5, 0, 0], ["Zn", "2c", 0.5, 0, 0.5], ["Zn", "4j", 0, 0.1665, 0.5]]}}, "notes_on_the_results": {"notes": ["The magnetic order is undecided, since the lowest states are too close to rank with confidence."]}, "run_times": {"relaxation_and_ground_state": ["The learned potential PET-OMat, first guess at the structure, which DFT may not use (12 atoms): 7 s on 4 vCPUs (Intel Xeon).", "Our DFT code, r²SCAN single point, 2 runs (12 atoms): 21 s (270 k-points, light settings) and 22 s (72 k-points, spin-polarised) on 4 vCPUs (Intel Xeon).", "Our DFT code, r²SCAN single point, 22 runs (spin-polarised): from 7 s (12 atoms, 270 k-points, light settings) to 2.1 min (48 atoms, 100 k-points, light settings) on 16 vCPUs, summing to 10 min.", "Our DFT code, r²SCAN relaxation, 3 runs (spin-polarised): from 50 s (12 atoms, 216 k-points, 5 steps) to 90 s (24 atoms, 135 k-points, 4 steps) on 16 vCPUs (Intel Xeon), summing to 3.7 min.", "Our DFT code, r²SCAN single point with band energies (24 atoms, 288 k-points, bands at 126 k-points, spin-polarised): 2.3 min on 16 vCPUs (Intel Xeon).", "Our DFT code, r²SCAN single point with density of states (24 atoms, 81 k-points, 648-point k-mesh for the density of states, spin-polarised): 71 s on 16 vCPUs (Intel Xeon).", "Our DFT code, r²SCAN+SOC single point with density of states (24 atoms, 81 k-points, 648-point k-mesh for the density of states): 3.9 min on 16 vCPUs (Intel Xeon).", "Together these used 5.8 vCPU-hours."]}}